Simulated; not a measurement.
{"formula": "La2CuAl3", "space_group": "Fmmm", "property": "electric field gradients and quadrupole couplings", "method": {"name": "r²SCAN", "program": "dft", "known_error": "In our tests on 74 crystals, 83 quadrupole couplings of various elements lay typically 10% from the measured ones, and within 25% four times in five, though small ones can be far off."}, "notes": ["The gradients are for atoms at rest. Vzz is the tensor's principal value of largest size. A coupling is the size of eQVzz/h, for the isotope's tabulated quadrupole moment Q (Stone, IAEA, INDC(NDS)-0833, 2021). A site's number counts its element's sites in the structure's order."], "values": {"sites": {"La1": {"Vzz_1e21_V_per_m2": 3.3, "asymmetry": 0.54, "isotope": "139La", "quadrupole_coupling_size_MHz": 16.4, "highest_NQR_line_MHz": 3.41}, "La2": {"Vzz_1e21_V_per_m2": 2.18, "asymmetry": 0.04, "isotope": "139La", "quadrupole_coupling_size_MHz": 10.8, "highest_NQR_line_MHz": 2.32}, "Cu": {"Vzz_1e21_V_per_m2": 6.81, "asymmetry": 0.04, "Vzz_axis": "along a", "isotope": "63Cu", "quadrupole_coupling_size_MHz": 36.2, "highest_NQR_line_MHz": 18.1}, "Al1": {"Vzz_1e21_V_per_m2": 1.5, "asymmetry": 0.05, "isotope": "27Al", "quadrupole_coupling_size_MHz": 5.32, "highest_NQR_line_MHz": 1.6}, "Al2": {"Vzz_1e21_V_per_m2": 2.3, "asymmetry": 0.11, "isotope": "27Al", "quadrupole_coupling_size_MHz": 8.16, "highest_NQR_line_MHz": 2.44}}}, "structure": {"cell": {"a": 8.131, "b": 9.086, "c": 15.721}, "sites": [["La", "8f", 0.25, 0.25, 0.25], ["La", "8g", 0.24, 0, 0], ["Cu", "8i", 0, 0, 0.1676], ["Al", "8i", 0, 0, 0.3313], ["Al", "16m", 0, 0.2493, 0.0851]], "relaxed_in": "r²SCAN", "starting_structure": "a calculated one from the Alexandria database"}, "ground_state": {"method": "r²SCAN", "program": "dft", "energy_above_hull_meV_per_atom": 72, "magnetic_order": "none"}, "notes_on_the_results": {"notes": ["By Löwdin's projections, Cu's d orbitals hold 9.71 electrons, and dxy + dx²−y² − (dxz + dyz)/2 − dz² is −0.04, with z along the axis of Vzz. These counts move charge from anions to cations, so they compare only between sites with like neighbours, and to about 0.03 electron. A positive imbalance makes Vzz more positive, but uneven p orbitals, which aren't counted, often outweigh it.", "At La1, La2, Al1 and Al2, a coarser mesh of k-points may change the gradient by up to a quarter, or by 0.04 × 10²¹ V/m² where it is small.", "The remaining notes are on the crystal's structure and ground state.", "Another structure of this formula, one from Alexandria in space group P6_3/mmc, lies 35 meV per atom below the crystal."]}, "run_times": {"this_property": ["r²SCAN single point with electric field gradients (12 atoms, 720 k-points): 14 s on 16 vCPUs (AMD EPYC).", "r²SCAN single point with electric field gradients (12 atoms, 288 k-points): 23 s on 4 vCPUs (AMD EPYC).", "r²SCAN single point (12 atoms, 288 k-points): 37 s on 4 vCPUs (AMD EPYC).", "Together these used 7.7 vCPU-minutes."]}}